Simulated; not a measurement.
{"formula": "HfCu4Zn4", "space_group": "I4/mmm", "property": "plasma frequency and Fermi velocity", "method": {"name": "r²SCAN", "program": "The DFT code and BoltzTraP2 26.3.1", "known_error": "In our tests on 28 metals, its plasma frequencies missed the measured ones by 13% in the median and were mostly too high, most of all in the magnets Fe and FeSn, at 1.7 and 2.6 times the measured."}, "notes": ["BoltzTraP2 interpolated the bands from 430 irreducible k-points. The sums over the Fermi surface are at 300 K, without spin–orbit coupling. The plasma frequency is Drude's, unscreened. All electrons are taken to have one mean free path λ, which isn't calculated. Correlations that make electrons heavier are left out."], "values": {"plasma_frequency_eV": 5.49, "rms_fermi_velocity_1e5_m_per_s": 7.34, "resistivity_times_mean_free_path_1e-16_ohm_m2": 12.5, "lowest_plasma_frequency_eV": 4.27, "highest_plasma_frequency_eV": 7.34, "resistivity_times_mean_free_path_along_best_axis_1e-16_ohm_m2": 7.59, "resistivity_times_mean_free_path_along_worst_axis_1e-16_ohm_m2": 18.6}, "structure": {"cell": {"a": 8.399, "c": 3.506}, "sites": [["Hf", "2a", 0, 0, 0], ["Cu", "8h", 0.3268, 0.3268, 0], ["Zn", "8i", 0.3323, 0, 0]], "relaxed_in": "r²SCAN", "starting_structure": "a calculated one from the Alexandria database"}, "ground_state": {"method": "r²SCAN", "program": "dft", "energy_above_hull_meV_per_atom": 93, "magnetic_order": "none"}, "notes_on_the_results": {"notes": ["The plasma frequency is 4.27 eV in the ab plane and 7.34 along c, with a root mean square of 5.49. On their own k-mesh, these sums have 0.29 states per eV and atom at the Fermi level.", "The resistivity times λ is 18.6 × 10⁻¹⁶ Ω m² in the ab plane and 7.59 along c, with a harmonic mean of 12.5."]}, "run_times": {"this_property": ["r²SCAN single point with band energies (9 atoms, 375 k-points, bands at 78 k-points): 17 s on 4 vCPUs (Intel Xeon).", "r²SCAN single point with band energies, 4 runs (9 atoms, 375 k-points): from 15 s (bands at 210 k-points) to 25 s (bands at 430 k-points) on 16 vCPUs (Intel Xeon), summing to 84 s.", "BoltzTraP2, band interpolation and Boltzmann transport, 3 runs (9 atoms, 6 bands): from 18 s (78 irreducible k-points) to 21 s (430 irreducible k-points) on 4 vCPUs (AMD EPYC), summing to 59 s.", "Together these used 27 vCPU-minutes."]}}